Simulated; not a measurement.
{"formula": "Cu(H3PO4)2(H2PO4)2", "space_group": "P-1", "property": "relaxed structure and formation energy", "method": {"name": "r²SCAN+U+rVV10 (U = 3 eV on Cu)", "program": "dft", "known_error": "On molecular and organic crystals with hydrogen in our tests, none with a Hubbard U, it put 14 formation energies 0.1 eV per atom below their measured enthalpies, and made volumes 5% too small, on average. Its competing phases and elements may have used any of our builds. Put on one zero, their energies agreed within 0.13 meV per atom in nine of ten, but about one magnetic run in fifty ended in another state."}, "notes": ["A learned potential took the relaxation's first steps, and DFT finished it. No distortion of lower symmetry was looked for, except any that an order of spins or orbitals brings, so the crystal may be unstable against one.", "The hull is built from a list of measured and predicted phases of these elements, in the same method. Most of those were relaxed by a learned potential and then loosely by DFT, which in a few left the potential's cell as it was.", "The energies of the metals with a U, and of O₂, F₂ and Cl₂, each have a shift that is fitted to measured formation enthalpies.", "The formation energy leaves out zero-point energy, which matters with so much hydrogen.", "A label such as H1 counts that element's sites, in the structure's order.", "The formation energy is relative to Cu's fitted energy, H₂ molecules, black P (measured enthalpies usually start from red P or else from white P, which lies higher) and O₂'s fitted energy.", "Our list of phases has no other structure of this formula, so none was compared.", "Its gap is called direct or indirect in the zone of the magnetic cell, which is twice as large as the crystal's primitive cell and folds its bands.", "In our tests on ten oxides and oxychlorides of divalent Cu, the gap in r²SCAN with a U missed measured ones by 0.4 eV on average, and was from 1.0 too narrow to 0.4 too wide.", "r²SCAN+U+rVV10 can choose the wrong magnetic order, or give one to a crystal that really has none."], "caution": "Some of these results are doubtful; see the notes after them.", "values": {"formation_energy_eV_per_atom": -1.683, "energy_above_hull_meV_per_atom": 0, "band_gap_eV": 2.97, "gap_is_direct": false, "least_direct_gap_eV": 3.0, "density_g_per_cm3": 2.65, "volume_Å3_per_atom": 9.17, "magnetic_order": "antiferromagnetic", "kind_of_order_is_decided_in_this_method": true, "net_moment_μB_per_formula_unit": 0.0, "dimensions_of_bonding": 1, "is_polar": false, "nearest_neighbours_Å": {"H–O": 0.98, "P–O": 1.51, "Cu–O": 1.94}, "neighbours": {"Cu": "6 O (2 at 1.94, 2 at 1.97 and 2 at 2.53 Å)", "H1, H2, H3 and H4": "1 O at 0.99 to 1.01 Å, facing 1 O at 1.59 to 1.74 Å (O–H···O 168 to 179°)", "H5": "1 O at 0.98 Å, facing 1 O at 1.84 Å (O–H···O 165°)", "P1 and P2": "4 O at 1.51 to 1.56 Å", "O1, O2, O5, O7 and O8": "1 H at 0.98 to 1.01 Å and 1 P at 1.55 to 1.56 Å", "O3": "1 P at 1.51 Å and 1 Cu at 2.53 Å (P–O–Cu 122°)", "O4 and O6": "1 P at 1.52 Å and 1 Cu at 1.94 to 1.97 Å (P–O–Cu 127 to 137°)"}, "lowest_mixture_of_other_formulas": [{"formula": "H3PO4", "space_group": "P2_1/c", "share_of_atoms": 0.516, "formation_energy_eV_per_atom": -1.667, "structure_is_from": "the Materials Project"}, {"formula": "(H3PO4)2·H2O", "space_group": "P2_1/c", "share_of_atoms": 0.306, "formation_energy_eV_per_atom": -1.584, "structure_is_from": "the Materials Project"}, {"formula": "Cu2P2O7", "space_group": "C2/c", "share_of_atoms": 0.177, "formation_energy_eV_per_atom": -1.903, "structure_is_from": "the Materials Project"}], "energy_above_that_mixture_meV_per_atom": 0}, "structure": {"cell": {"a": 5.186, "b": 7.354, "c": 7.888, "alpha": 106.53, "beta": 97.56, "gamma": 93.5}, "sites": [["Cu", "1a", 0, 0, 0], ["H", "2i", 0.0046, 0.4147, 0.2166], ["H", "2i", 0.0949, 0.1072, 0.433], ["H", "2i", 0.328, 0.2825, 0.9272], ["H", "2i", 0.407, 0.9659, 0.2967], ["H", "2i", 0.4274, 0.4628, 0.3437], ["P", "2i", 0.0421, 0.2812, 0.7006], ["P", "2i", 0.4239, 0.8023, 0.7893], ["O", "2i", 0.116, 0.5408, 0.2656], ["O", "2i", 0.1039, 0.2419, 0.5061], ["O", "2i", 0.1077, 0.889, 0.2748], ["O", "2i", 0.1673, 0.7904, 0.862], ["O", "2i", 0.3041, 0.3476, 0.8318], ["O", "2i", 0.333, 0.1655, 0.0703], ["O", "2i", 0.4196, 0.9613, 0.6941], ["O", "2i", 0.4208, 0.608, 0.643]], "relaxed_in": "r²SCAN+U+rVV10 (U = 3 eV on Cu)", "before_relaxation": {"source": "a guess, made by putting other elements into another crystal's structure, and relaxing or resizing it with learned potentials", "space_group": "P-1", "cell": {"a": 5.228, "b": 7.419, "c": 8.331, "alpha": 107.97, "beta": 98.23, "gamma": 93.33}, "sites": [["Cu", "1a", 0, 0, 0], ["H", "2i", 0.0058, 0.4201, 0.2174], ["H", "2i", 0.1085, 0.1081, 0.445], ["H", "2i", 0.3124, 0.2749, 0.9225], ["H", "2i", 0.4064, 0.9691, 0.2856], ["H", "2i", 0.4317, 0.4632, 0.3337], ["P", "2i", 0.037, 0.2763, 0.6998], ["P", "2i", 0.4274, 0.804, 0.7993], ["O", "2i", 0.118, 0.5445, 0.2688], ["O", "2i", 0.1186, 0.2415, 0.521], ["O", "2i", 0.1211, 0.8944, 0.2906], ["O", "2i", 0.1729, 0.7914, 0.8678], ["O", "2i", 0.2881, 0.3438, 0.8369], ["O", "2i", 0.3285, 0.1662, 0.0663], ["O", "2i", 0.4215, 0.9646, 0.7154], ["O", "2i", 0.4236, 0.6118, 0.6525]]}}, "notes_on_the_results": {"notes": ["Through its 6 O, Cu shares corners with 6 P. Through its 4 O, P1 shares a corner with 1 Cu. Through its 4 O, P2 shares corners with 2 Cu.", "The strongest bonds, judged by their lengths, form chains and separate H₃PO₄ groups, and the shortest contact between those is H–O at 1.59 Å. Between atoms other than H it is Cu–O at 2.53 Å.", "The relaxed crystal is itself among the listed phases, one built by analogy with a form of CuH₁₀As₄O₁₆.", "Occupations of the d shells' natural orbitals, out of 1 for each spin, with U = 3 eV on Cu: Cu, majority 1.00 × 3, 0.99 × 2 and minority 1.00 × 3, 0.99, 0.26.", "The electrons with a U may settle in several states, and this is the lowest that a search found in this cell."]}, "run_times": {"relaxation_and_ground_state": ["The learned potential PET-MAD, first guess at the structure, which DFT may not use (31 atoms): 34 s on 4 vCPUs (AMD EPYC).", "r²SCAN+U+rVV10 single point, 19 runs: from 7 s (31 atoms, 45 k-points, light settings) to 54 s (62 atoms, 24 k-points, spin-polarised, light settings) on 16 vCPUs, summing to 5.6 min.", "r²SCAN+U+rVV10 search for the lowest filling of the orbitals, 2 runs (spin-polarised, light settings): 21 s (31 atoms, 12 k-points) and 31 s (62 atoms, 8 k-points) on 16 vCPUs (Intel Xeon).", "r²SCAN+U+rVV10 relaxation, 4 runs (spin-polarised): from 40 s (31 atoms, 45 k-points, 12 steps) to 1.9 min (62 atoms, 72 k-points, 2 steps) on 16 vCPUs (Intel Xeon), summing to 4.3 min.", "r²SCAN+U+rVV10 single point with band energies, 2 runs (62 atoms, 72 k-points, spin-polarised): 2.7 min (bands at 47 k-points) and 3.9 min (bands at 94 k-points) on 16 vCPUs (Intel Xeon).", "Together these used 4.6 vCPU-hours."]}}